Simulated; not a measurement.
{"formula": "ScTiIr", "space_group": "Pnma", "property": "optical response and colour of a metal", "method": {"name": "r²SCAN", "program": "dft", "known_error": "In our tests on 21 metals, its reflectance near 633 nm missed the measured one by 4 percentage points in the median, but by 19 to 28 in copper, TiN and AuAl₂, and in an earlier test by 38 in VN."}, "notes": ["The spectrum is that of independent particles, without local fields or spin–orbit coupling. The free electrons' damping isn't calculated, but taken as 0.1 eV. The transitions between bands are smeared by 0.1 eV, and their lifetimes, which would smooth peaks and dips, are left out.", "A reflectance is a flat surface's at normal incidence, and the colour is that of its mirror reflection in daylight. They and ε are means over polarisations. The film is free-standing and has that mean ε, and the sunlight is AM1.5G. The sphere is far smaller than the wavelength, and a value for a range is a mean over photon energy. The dip is the lowest clear local minimum from 390 to 750 nm, and its place is only rough.", "The lowest plasmon is taken as the first energy at which ε₁ rises through zero with an ε₂ under 2, or under 5 if that zero is sharp. The strongest peak of energy loss can lie far higher. Over 8 eV ε₁ often grazes zero, so the plasmon can be many eV wide, and another zero could have counted. Its energy hasn't been tested against measurement."], "values": {"unscreened_plasma_energy_of_free_electrons_eV": 2.71, "least_unscreened_plasma_energy_over_polarisations_eV": 2.19, "polarisation_of_plasmon_and_onset": "along b", "lowest_plasmon_eV": 13.88, "interband_onset_eV": null, "reflectance_percent": {"450 nm": 46, "550 nm": 41, "633 nm": 49, "650 nm": 50}, "permittivity_at_633_nm": {"ε1": 3.6, "ε2": 18}, "dip_in_reflectance": {"wavelength_nm": 530, "reflectance_percent": 41}, "interband_ε2": {"0.5 eV": 55, "0.75 eV": 28, "1 eV": 23, "1.25 eV": 22, "1.5 eV": 21, "2 eV": 17, "3 eV": 17, "5 eV": 11}, "colour_CIELAB": {"L*": 72, "a*": 7, "b*": -3, "C*": 7}, "sunlight_absorbed_by_an_opaque_piece_percent": 50, "daylight_through_a_10_nm_film_percent": 30, "width_of_hyperbolic_range_eV": 0.0, "absorption_of_a_small_sphere_in_water_um2_per_um3": {"400 to 700 nm": 12, "700 to 1350 nm": 5.6}, "mean_interband_ε2_from_800_to_2500_nm": 27}, "structure": {"cell": {"a": 6.509, "b": 4.304, "c": 7.775}, "sites": [["Sc", "4c", 0.0128, 0.25, 0.1822], ["Ti", "4c", 0.1458, 0.25, 0.573], ["Ir", "4c", 0.267, 0.25, 0.9051]], "relaxed_in": "r²SCAN", "starting_structure": "a guess, made by putting other elements into another crystal's structure, and relaxing or resizing it with learned potentials"}, "ground_state": {"method": "r²SCAN", "program": "dft", "energy_above_hull_meV_per_atom": 0, "magnetic_order": "none"}, "notes_on_the_results": {"notes": ["The free electrons' plasma energy is 2.71 eV (2.2 along a, 3.2 along b and 2.6 along c). The plasmon is given for light polarised along b, where the crystal conducts best. That polarisation's ε₁ first rises through zero at 0.90 eV, but with an ε₂ of 18 that is too damped to count as a plasmon. The lowest zero that is sharp, or has little loss, is the plasmon at 13.88 eV.", "Up to 8 eV, the mean ε₂ of the transitions between bands has a local peak of 20 at 4.0 eV. For light polarised along b, the ε₂ of the transitions between bands is already over 1 at 0.3 eV, the lowest energy that is looked at, so no onset is given. A clear window, in which it stays under 1 just above the plasmon, is looked for only where the plasmon lies under 5 eV.", "At 633 nm, depending on the polarisation, it reflects 51% along a, 49% along b and 48% along c, a contrast of 3 points.", "Between 0.5 and 5 eV, a small sphere of it in water absorbs with its most prominent peak at 2.15 eV, where its cross-section for each volume is 13 μm² per μm³ and ε is 3.4 + 11i for the polarisation that absorbs most. By 5 eV that cross-section has risen further, to 50. The sphere's plasmon needs ε₁ near −3.5 and a small ε₂.", "From 0.52 eV to 1.02 eV, ε₁ is negative for one polarisation and positive for another, and that is the widest of several such stretches. But to count as hyperbolic it has to be larger in size than ε₂ in both, and no such range is 0.05 eV wide. Within that stretch it comes nearest at 0.84 eV, where ε is 12 + 32i along a, −4.4 + 18i along b and −10 + 27i along c."]}, "run_times": {"this_property": ["r²SCAN single point with independent-particle optics (12 atoms, 280 k-points, 140-point k-mesh for the optics, 206 bands, k·p interpolation between the k-points): 2.1 min on 4 vCPUs (AMD EPYC)."]}}